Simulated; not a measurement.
{"formula": "Sr3Ti2O7", "space_group": "I4/mmm", "property": "relaxed structure and ground state", "method": {"name": "vdW-DF-cx", "program": "VASP 6.6.1", "in_general": "The crystal is relaxed with density functional theory in VASP, a plane-wave PAW code, using vdW-DF-cx, a nonlocal van der Waals functional, with spin. DFT starts from a learned potential's guess (PET-MAD or PET-OMat) where that lies near the starting structure, and from the starting structure too where the guess goes far. A few collinear magnetic orders are tried wherever a moment survives, and the relaxation keeps the starting symmetry unless such an order lowers it. All this is at 0 K, for perfectly ordered crystals, without zero-point energy, spin–orbit coupling or a Hubbard U. VASP gives the energies, forces and stresses, and our own optimiser moves the atoms and the cell, with the stress corrected for the finite cutoff."}, "values": {"volume_Å3_per_atom": 12.8, "density_g_per_cm3": 5.09, "formation_energy_eV_per_atom": -3.287, "band_gap_eV": 1.94, "least_direct_gap_eV": 2.19, "magnetic_order": "none"}, "structure": {"cell": {"a": 3.892, "c": 20.283}, "sites": [["Sr", "2a", 0, 0, 0], ["Sr", "4e", 0, 0, 0.1842], ["Ti", "4e", 0, 0, 0.4023], ["O", "2b", 0, 0, 0.5], ["O", "4e", 0, 0, 0.306], ["O", "8g", 0, 0.5, 0.096]], "relaxed_in": "vdW-DF-cx", "starting_structure": "a measured one from the Crystallography Open Database", "before_relaxation": {"space_group": "I4/mmm", "cell": {"a": 3.899, "c": 20.4}, "sites": [["Sr", "2a", 0, 0, 0], ["Sr", "4e", 0, 0, 0.185], ["Ti", "4e", 0, 0, 0.405], ["O", "2b", 0, 0, 0.5], ["O", "4e", 0, 0, 0.31], ["O", "8g", 0, 0.5, 0.095]]}}, "measured": ["Measured at an unlisted temperature: a = 3.899 Å and c = 20.400 Å (Roczniki Chemii 33, 239, 1959; COD 1530317). The relaxed volume is 0.9% smaller. In the measured cell, the relaxed fractional coordinates put every atom within 0.09 Å of its measured place."], "notes_on_the_results": {"notes": ["Relaxed Sr₃Ti₂O₇: space group I4/mmm, 12 atoms in the primitive cell, 12.80 Å³ per atom, 5.09 g/cm³", "Neighbours: Sr1 has 12 O at 2.75 Å [SrO₁₂ cuboctahedron]. Sr2 has 9 O (1 at 2.47, 4 at 2.64 and 4 at 2.76 Å). Ti has 6 O (5 at 1.95 and 1 at 1.98 Å) [TiO₆ octahedron]. O1 has 2 Ti at 1.98 Å (180° apart) and 4 Sr at 2.75 Å. O2 has 1 Ti at 1.95 Å and 5 Sr (1 at 2.47 and 4 at 2.76 Å). O3 has 2 Ti at 1.95 Å (178° apart) and 4 Sr (2 at 2.64 and 2 at 2.75 Å). The shortest Sr–Ti distance is 3.26 Å, Sr–Sr 3.74 Å and Ti–Ti 3.89 Å.", "Formation energy: −3.287 eV per atom, from fcc Sr (space group Fm-3m), ω-Ti (space group P6/mmm; vdW-DF-cx puts this form 14 meV per atom lower than hcp Ti) and O₂ molecules.", "Magnetism: no moments survive from a start with parallel spins.", "Band gap (vdW-DF-cx): 1.94 eV, indirect, from the zone-boundary point k = (0.5, 0.5, 0) to Γ. The least direct gap is 2.19 eV, at Γ. Here k is in the reciprocal axes of the conventional cell."]}, "run_times": {"this_calculation": ["VASP, vdW-DF-cx single point, 2 runs (12 atoms): 57 s (128 k-points) and 74 s (49 k-points, spin-polarised, light settings) on 16 vCPUs.", "The learned potential PET-OMat, finite-difference Hessian to precondition DFT's relaxation (12 atoms): 10 s on 4 vCPUs (AMD EPYC).", "VASP, vdW-DF-cx relaxation (12 atoms, 49 k-points, 3 steps): 93 s on 16 vCPUs (Intel Xeon).", "VASP, vdW-DF-cx single point with band energies (12 atoms, 64 k-points, bands at 76 k-points): 96 s on 16 vCPUs (Intel Xeon).", "Together these used 86 vCPU-minutes."]}}